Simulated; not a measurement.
{"material": "amorphous In₅₁Sn₂₄Si₁₄Ga₁₁ oxide", "family": "amorphous oxide semiconductors", "design": {"base": "In", "second": "Ga", "second_percent": 11, "third": "Sn", "third_percent": 24, "fourth": "Si", "fourth_percent": 14}, "nominal_atomic_percent": {"Ga": 4.09, "In": 18.96, "O": 62.83, "Si": 5.2, "Sn": 8.92}, "method": "One cell of this glass, which learned potentials quenched from the melt and DFT then relaxed. One cell's values scatter about the glass's. Springs kept the hot anions from pairing. So fast a quench leaves more disorder than a real glass has, and the composition may really crystallise or unmix. VASP then calculated the cells in r²SCAN+rVV10 at one k-point, without spin. A cell counts as relaxed if no force is over 0.15 eV/Å. A learned potential proposes how the ions follow a strain or a field, and directions in which it slides are pinned. That can leave one cell's modulus a fifth too high. The moduli are Voigt's averages, an upper bound. Neighbours are counted within 1.32 times the cation's usual distance to its three nearest anions, and their means are over the cations. The mean bond length averages each kind of bond's median. The formation energy is from the elements' crystals and molecules, whose runs had their own cutoff and k-meshes, with no correction. The electrons' responses are plain r²SCAN's. ε∞ is from our DFT code, by perturbation theory on a 3×3×3 mesh, with the cells as VASP had relaxed them. The ions' part of κ is VASP's, with Born charges from a finite field at one k-point. The spectrum is VASP's, of independent electrons on a 3×3×3 mesh, with the empty bands raised by HSE06's shift. Tauc's line is fitted where α is 30,000 to 200,000 per cm, and no gap is given where it ends well below the cells' lowest transitions. The index is at 633 nm, from our DFT code's ε∞, with that spectrum's dispersion.", "check_against_measurements": {"summary": "Against measurements on dense films and bulk glasses of oxides and oxynitrides, this method's mean error, and its root-mean-square error in a change, were: density 1% low and 5% (45 cases); Young's modulus 18% low and 21% (29 cases); index 1% high and 3% (34 cases); dielectric constant κ 3% low and 37% (76 cases); Tauc gap 13% low and 23% (31 cases, and 1 with no value). Over amorphous materials of all sorts, they were 1% high and 2% for 50 bond lengths, and 1% high and 13% for 53 coordination numbers. No formation energy or thermal conductivity was compared. Those cases had ε∞ from VASP's finite field at one k-point, so the index and κ with our DFT code's ε∞ haven't been compared with measurements.", "properties": {"density": {"bar": "met", "least_change_taken_as_resolved": "12%"}, "Young's modulus": {"bar": "missed, with an error in a change of 21% (23% among films), against a bar of 11% and 64% for predicting no change", "least_change_taken_as_resolved": "26%"}, "refractive index": {"bar": "missed, with an error in a change of 4.1% among films, against a bar of 3.5% and 19% for predicting no change", "least_change_taken_as_resolved": "7%"}, "dielectric constant κ": {"bar": "missed, with an error in a change of 37% (45% among films), against a bar of 15% and 90% for predicting no change", "least_change_taken_as_resolved": "57%"}, "mean bond length": {"bar": "missed, with an error in a change of 2.7% among films, against a bar of 2% and 22% for predicting no change", "least_change_taken_as_resolved": "4%"}, "mean coordination number": {"bar": "missed, with an error in a change of 13% (15% among films), against a bar of 10% and 69% for predicting no change", "least_change_taken_as_resolved": "17%"}}}, "atoms_in_the_cell": {"Ga": 4, "In": 18, "O": 61, "Si": 5, "Sn": 9}, "density_g_per_cm3": 6.072, "youngs_modulus_gpa": 102.155, "mean_coordination": 5.417, "mean_bond_length_angstrom": 2.056, "formation_energy_ev_per_atom": -1.992, "static_dielectric_constant": 13.193, "refractive_index": 2.027, "bulk_modulus_gpa": 114.549, "shear_modulus_gpa": 37.797, "electronic_dielectric_constant": 3.945, "hse06_gap_between_levels_at_gamma_ev": 2.698, "failures": [], "structure_from_the_learned_potential": {"cubic_cell_side_angstrom": 10.755, "positions_angstrom": {"Ga": [[6.263, 8.458, 3.168], [5.114, 6.948, 8.942], [10.382, 3.715, 10.097], [10.161, 3.479, 3.325]], "In": [[2.225, 8.242, 10.648], [2.269, 2.769, 1.585], [6.471, 7.882, 0.448], [5.233, 3.821, 3.445], [4.139, 1.308, 7.364], [7.332, 3.614, 0.775], [4.655, 0.517, 4.344], [0.615, 7.495, 7.463], [0.156, 0.745, 8.071], [7.304, 2.569, 8.477], [8.287, 5.909, 8.527], [2.16, 5.064, 4.342], [2.434, 5.044, 8.476], [8.35, 6.473, 5.028], [4.868, 0.485, 1.054], [10.705, 9.378, 4.772], [7.644, 0.805, 2.992], [9.828, 1.043, 0.612]], "O": [[0.716, 8.962, 2.776], [9.471, 4.512, 4.855], [6.631, 1.748, 1.399], [5.841, 10.238, 2.901], [7.946, 1.478, 6.63], [3.519, 1.175, 2.646], [8.36, 0.951, 9.477], [3.568, 1.998, 5.428], [7.716, 7.966, 2.067], [10.087, 6.577, 1.178], [5.531, 8.683, 8.412], [0.088, 1.929, 9.776], [4.138, 7.774, 5.922], [0.391, 4.552, 8.628], [0.459, 5.154, 2.981], [4.259, 7.306, 10.539], [5.706, 1.021, 8.686], [5.988, 9.851, 0.067], [9.55, 7.832, 4.03], [8.577, 4.14, 9.886], [10.744, 8.963, 0.215], [3.243, 9.541, 4.055], [0.981, 1.181, 1.563], [4.333, 5.726, 7.87], [3.002, 9.86, 0.883], [8.906, 2.221, 4.005], [0.142, 2.463, 6.63], [1.217, 3.071, 3.999], [6.854, 4.888, 4.714], [2.046, 6.565, 1.202], [5.153, 10.519, 6.175], [8.023, 10.326, 4.656], [1.005, 0.33, 4.239], [1.519, 5.284, 6.394], [0.877, 4.32, 0.591], [1.528, 8.431, 5.822], [9.966, 10.587, 6.339], [9.382, 3.046, 1.506], [6.683, 6.391, 9.803], [3.825, 2.157, 0.197], [3.562, 3.088, 8.461], [5.13, 7.414, 2.153], [2.069, 0.669, 7.217], [7.612, 9.677, 7.189], [2.646, 6.977, 3.879], [3.324, 4.358, 2.479], [9.916, 7.052, 9.191], [9.68, 6.428, 6.723], [6.694, 7.869, 4.807], [4.153, 4.725, 4.978], [5.933, 3.495, 9.833], [2.053, 7.156, 8.879], [10.683, 9.384, 8.487], [8.512, 4.03, 7.272], [8.28, 8.91, 9.927], [3.586, 4.682, 10.408], [6.2, 2.146, 4.188], [5.859, 4.776, 1.707], [9.065, 10.416, 1.898], [6.083, 3.319, 6.806], [6.809, 6.559, 6.984]], "Si": [[8.357, 10.743, 6.149], [4.327, 3.297, 9.895], [2.923, 8.158, 4.908], [0.651, 5.716, 1.479], [9.844, 8.596, 9.65]], "Sn": [[2.012, 10.459, 2.546], [6.944, 10.253, 9.121], [10.45, 4.431, 6.692], [5.469, 5.168, 6.338], [7.719, 3.11, 5.406], [4.072, 5.895, 1.297], [1.602, 1.714, 5.478], [5.86, 8.665, 6.443], [9.69, 8.406, 2.018]]}}, "structure_relaxed_by_dft": {"cubic_cell_side_angstrom": 10.74, "positions_angstrom": {"Ga": [[6.258, 8.433, 3.181], [5.135, 6.912, 8.912], [10.355, 3.695, 10.106], [10.145, 3.481, 3.295]], "In": [[2.25, 8.247, 10.596], [2.24, 2.76, 1.606], [6.432, 7.867, 0.459], [5.201, 3.776, 3.434], [4.192, 1.368, 7.321], [7.306, 3.637, 0.774], [4.639, 0.5, 4.327], [0.615, 7.479, 7.417], [0.247, 0.739, 8.059], [7.301, 2.563, 8.488], [8.275, 5.911, 8.526], [2.145, 5.064, 4.337], [2.404, 5.047, 8.504], [8.349, 6.441, 4.983], [4.855, 0.5, 1.043], [10.631, 9.393, 4.733], [7.633, 0.797, 2.994], [9.797, 1.002, 0.581]], "O": [[0.708, 8.937, 2.764], [9.473, 4.503, 4.835], [6.59, 1.786, 1.436], [5.858, 10.222, 2.912], [7.939, 1.463, 6.632], [3.506, 1.179, 2.641], [8.333, 0.951, 9.516], [3.58, 2.025, 5.386], [7.7, 7.911, 2.067], [10.059, 6.555, 1.139], [5.525, 8.682, 8.425], [0.101, 1.915, 9.755], [4.108, 7.81, 5.93], [0.364, 4.543, 8.62], [0.456, 5.163, 2.964], [4.268, 7.293, 10.519], [5.702, 1.016, 8.693], [6.0, 9.85, 0.098], [9.55, 7.781, 4.0], [8.547, 4.12, 9.853], [10.732, 8.958, 0.224], [3.233, 9.537, 4.032], [0.958, 1.16, 1.544], [4.29, 5.699, 7.862], [3.01, 9.862, 0.857], [8.883, 2.227, 3.983], [0.182, 2.474, 6.617], [1.222, 3.059, 3.949], [6.843, 4.871, 4.733], [2.041, 6.582, 1.188], [5.195, 10.525, 6.159], [8.131, 10.293, 4.649], [0.992, 0.336, 4.219], [1.496, 5.309, 6.387], [0.899, 4.32, 0.577], [1.488, 8.429, 5.774], [9.991, 10.576, 6.377], [9.378, 3.054, 1.472], [6.692, 6.36, 9.819], [3.794, 2.159, 0.205], [3.532, 3.088, 8.458], [5.086, 7.42, 2.18], [2.133, 0.666, 7.179], [7.624, 9.648, 7.191], [2.663, 6.963, 3.862], [3.306, 4.355, 2.479], [9.922, 7.045, 9.157], [9.623, 6.423, 6.709], [6.707, 7.857, 4.83], [4.141, 4.72, 4.961], [5.91, 3.486, 9.83], [2.047, 7.151, 8.849], [10.728, 9.375, 8.493], [8.479, 4.013, 7.242], [8.283, 8.892, 9.909], [3.582, 4.691, 10.41], [6.194, 2.126, 4.209], [5.85, 4.793, 1.733], [9.025, 10.38, 1.889], [6.034, 3.277, 6.816], [6.72, 6.554, 7.043]], "Si": [[8.381, 10.714, 6.168], [4.301, 3.298, 9.893], [2.9, 8.158, 4.891], [0.654, 5.72, 1.458], [9.852, 8.587, 9.631]], "Sn": [[1.997, 10.434, 2.521], [6.935, 10.231, 9.123], [10.426, 4.426, 6.682], [5.439, 5.135, 6.343], [7.701, 3.088, 5.407], [4.054, 5.902, 1.316], [1.617, 1.712, 5.446], [5.848, 8.655, 6.453], [9.668, 8.375, 1.995]]}}, "run_times": ["r²SCAN response to a field in our DFT code, 4 runs (97 to 102 atoms): 28 to 33 s each on one H100."]}